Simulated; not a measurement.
{"fragment": "NiO(Me-amd)", "formula": "NiC4H9N2O", "abbreviations": {"Me-amd": "N,N'-dimethylacetamidinate, C4H9N2"}, "face": "Ni(111)", "about": "Part of a network of reactions for the thermal atomic layer deposition of Ni on itself. The slab was cut from the crystal at rev-vdW-DF2's lattice (a = 3.497 Å), and is 6.1 Å thick, with its lowest 50% of atoms held. It's a magnet in rev-vdW-DF2, with up to 0.7 μB on an atom, and the learned potentials that proposed its structures take no spin. In rev-vdW-DF2's tests of this slab with Cl, CO and an adatom, a finer k-mesh than the energies' moved an energy of adsorption by up to 0.01 eV (0.8%), a wider cell (where the site was the same) by 0.007 eV (0.4%), and more held layers by 0.01 eV (0.6%), where the percentages are of those energies' mean size. r²SCAN+rVV10 makes the clean slab a stronger magnet than rev-vdW-DF2 does (0.81 μB an atom against 0.65), and can stand apart on it: counted from CH₄ and H₂, it puts a C atom 0.48 eV higher, against at most 0.13 on the pure metals without spin.", "method": "Plane-wave PAW DFT. rev-vdW-DF2 made the structures and vibrations, from starts that learned potentials proposed, and r²SCAN+rVV10, optB88-vdW and RPBE are single points on those structures. optB88-vdW is close kin to rev-vdW-DF2, so their agreement shows little, and RPBE has no dispersion, so it binds large fragments too weakly. A star marks what is adsorbed. Each fragment is alone in its cell on a clean face, where a film that grows is crowded and rough. Energies are electronic, with no zero-point energy unless they say so. The slab is Ni64, with its lowest 32 atoms held, in a cell of 0.85 nm² by 25 Å, with a dipole correction. Its k-mesh is 2×2 shifted for structures and 3×3 shifted for energies, which are extrapolated from a Gaussian smearing of 0.2 eV. Each energy had a search for lower electronic states. rev-vdW-DF2's also tested for a magnet, and the other methods have spin only where it found one. Free molecules and solids were relaxed in rev-vdW-DF2 too, in cells and meshes of their own, and each method has one cutoff for them and the slab. Atoms count as bonded within 1.22 times the sum of their covalent radii plus 0.1 Å, and hollows of different stacking aren't told apart. Wavenumbers are with the slab held still, so by the reduced mass the stretch of a bond to one of its atoms is too low, by up to about half where that atom is much the lighter.", "search": "The learned potential PET-MAD relaxed 112 starts, which were made by docking it at random sites. It then tried 96 changes to the lowest. Another learned potential relaxed 144 more starts. DFT relaxed 5 of the proposed structures.", "known_errors": ["Against 9 binding energies of H, O and small molecules on Ru, Rh and Ir, derived from measurements, the mean absolute error was 0.33 eV (29% of the mean size) in rev-vdW-DF2, 0.49 (43%) in r²SCAN+rVV10, 0.33 (29%) in optB88-vdW and 0.29 (25%) in RPBE. In rev-vdW-DF2, all of them were too strong. RPBE's error is mostly that of NH₃ and two alkanes, which it binds too weakly or not at all. In rev-vdW-DF2, 7 differences between them of over 0.2 eV (0.61 on average) were 25% off, and 100% had the right sign. So rev-vdW-DF2 missed our pass mark (0.2 eV and 25%, with differences under 50% off and 85% right in sign). Trends between faces are barely tested. No measured case had a halogen, a precursor or a large ligand, or was on Mo or a compound.", "In all 26 whole reactions that were checked against tabulated enthalpies (of metal halides, carbonyls and RuO₄), all four methods put the way from the gaseous precursor to the film too far uphill, by a mean 1.6 to 1.9 eV a molecule (47% to 57% of the mean size). Their spread doesn't show this error, and how it's shared among the steps is unknown.", "A random 75 early fragments were searched again, about three times as hard and from another seed. In rev-vdW-DF2 that found a state over 0.1 eV lower (3% of a mean formation energy) in 6 of them, by at most 0.8 eV. The larger ones among them had had about 50 to 65 starts on PET-MAD, where later ones have 112."], "first_starts_that_became_something_else_on_PET-MAD": {"NiO(CH3NC(CH3)NCH2)* + H*": 1}, "formation_energy_eV": {"reaction": "Ni(solid) + 4 CH4(g) + 2 NH3(g) + H2O(g) → NiO(Me-amd)* + 7.5 H2(g)", "rev-vdW-DF2": 3.85, "r²SCAN+rVV10": 4.06, "optB88-vdW": 3.62, "RPBE": 6.72, "range": "3.10 eV, 68% of their mean size (0.44 eV without RPBE)", "signs": "agree"}, "in_rev-vdW-DF2": {"bonded": "Ni to 3 Ni; C to 1 Ni; N to 2 Ni; O to 3 Ni", "bonds_to_the_slab_Å": {"Ni1–Ni(s)": [2.3, 2.42, 2.75], "C7–Ni(s)": [2.24], "N12–Ni(s)": [1.94, 1.96], "O17–Ni(s)": [1.89, 1.9, 2.01]}, "own_bonds_Å": {"Ni1–N6": 1.84, "C2–N6": 1.47, "N6–C7": 1.35, "C7–C8": 1.52, "C7–N12": 1.43, "N12–C13": 1.48, "Ni1–O17": 1.85}, "bader_charge_e": -0.98, "bader_charges_e": {"Ni1": 0.5, "C2": 0.3, "N6": -1.03, "C7": 0.73, "C8": 0.01, "N12": -0.98, "C13": 0.3, "O17": -0.97}, "work_function_eV": {"clean": 5.33, "with_it": 3.98}, "d_band_centre_of_the_bonded_atoms_when_clean_eV": -1.46, "moment_of_the_cell_μB": {"clean": 41.45, "with_it": 41.37}, "largest_move_of_a_slab_atom_Å": 0.16, "wavenumbers_cm-1": "75 95 110 127 132 169 186 195 196 239 249 258 272 310 339 348 368 417 453 497 555 618 777 921 972 987 1036 1055 1066 1089 1121 1200 1327 1339 1376 1380 1397 1410 1415 1426 1433 1440 2864 2881 2897 2950 2953 2963 2987 3022 3025", "poses_and_their_eV_above_it_on_the_structures_mesh": [["Ni to 3 Ni; C to 1 Ni; N to 2 Ni; O to 3 Ni", 0.0], ["Ni to 3 Ni; N to 1 Ni (×2); O to 3 Ni", 0.12], ["Ni to 3 Ni; N to 1 Ni; C to 1 Ni; N to 2 Ni; O to 3 Ni", 0.15], ["Ni to 3 Ni; N to 1 Ni (×2); O to 2 Ni", 0.16]], "structure_Å": "Ni1 0.00 0.00 1.90; C2 -1.50 -1.90 3.26; H3 -1.98 -2.73 2.69; H4 -1.98 -1.83 4.25; H5 -0.44 -2.15 3.39; N6 -1.62 -0.63 2.53; C7 -2.86 -0.24 2.19; C8 -4.05 -0.78 2.97; H9 -3.95 -0.53 4.04; H10 -4.14 -1.87 2.88; H11 -4.98 -0.32 2.59; N12 -3.00 1.08 1.64; C13 -3.06 2.11 2.70; H14 -3.96 1.98 3.32; H15 -3.10 3.11 2.25; H16 -2.16 2.04 3.34; O17 1.69 0.51 1.33; Ni(s) -0.63 -0.96 -0.09; Ni(s) 1.87 -0.93 0.11; Ni(s) 0.63 1.34 0.00; Ni(s) -3.06 -0.94 0.07; Ni(s) -1.81 1.30 0.12; Ni(s) -4.27 1.25 0.15; Ni(s) 3.13 1.25 0.14"}, "run_times": ["a search for a fragment's poses with the learned potential PET-MAD (81 atoms): 961 s on 16 vCPUs (AMD EPYC).", "relaxations with a learned potential, and not DFT (81 atoms): 17 s on one shared H100.", "rev-vdW-DF2 relaxation of a slab, 6 runs (64 to 81 atoms): 78 to 838 s each on 16 vCPUs (AMD EPYC, Intel Xeon).", "rev-vdW-DF2 single point on a slab, with a search for lower electronic states, 3 runs (64 to 81 atoms): 123 to 273 s each on 16 vCPUs (AMD EPYC).", "r²SCAN+rVV10 single point on a slab, with a search for lower electronic states, 2 runs (64 to 81 atoms): 859 to 879 s each on 16 vCPUs (AMD EPYC).", "optB88-vdW single point on a slab, with a search for lower electronic states, 2 runs (64 to 81 atoms): 192 to 463 s each on 16 vCPUs (AMD EPYC, Intel Xeon).", "RPBE single point on a slab, with a search for lower electronic states, 2 runs (64 to 81 atoms): 187 to 226 s each on 16 vCPUs (AMD EPYC, Intel Xeon).", "rev-vdW-DF2 force constants of an adsorbate by finite differences in the DFT code, 3 runs (81 atoms): 947 to 1,836 s each on 16 vCPUs (AMD EPYC, Intel Xeon)."]}